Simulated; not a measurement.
{"formula": "PdAuO2", "space_group": "P6_3/mmc", "property": "orbital make-up of the electronic states", "method": {"name": "r²SCAN, with Löwdin's projections of the states", "program": "our DFT code", "known_error": "In our tests on 61 crystals, our DFT code and VASP agreed within 0.05 eV on a centre and 1 point on a share nine times in ten, but another choice of orbitals often changes a share by 10 to 60% of itself, and typically moves a centre by 0.1 eV, or by 0.3 for an early metal's d and 0.7 for a metal's p."}, "notes": ["Our DFT code projects the states on free atoms' orbitals, made orthogonal by Löwdin's method, and our own script averages over energy, so counts and shares are approximate.", "A shell's centre is the mean energy of the middle 80% of its filled states, over all its element's atoms, and its marks are the means around their 10% and 90% points. Its count includes its share of the bonds, so a formally empty shell has one too.", "What a shell has below the lowest energy that is counted, as in the 2s bands of N, O and F, is left out, so its count can be short.", "Energies are from the Fermi level, and states are counted down to −12 eV. A shell may have gaps between its marks, so its centre is a mean and needn't be a level. Weight in a distant band can pull a mark far out, and the centre too.", "Densities of states are of both spins, and are converged to about 5%, except beside narrow peaks and in dips. Those at the Fermi level are averaged over about 0.1 eV, so beside a steep edge they take in its tail.", "The rest of the states lies in shells that aren't named, such as most elements' outer s, or in no orbital, as between the atoms. Most metals' empty p shells aren't projected on, so their neighbours' counts and shares take in part of that weight.", "These states are calculated without spin–orbit coupling, which would split Au 5d.", "The remaining notes are on the crystal's structure and ground state.", "Without a U, r²SCAN can turn an insulating oxide or halide with moments into a metal.", "r²SCAN can give a metal moments that are too large, or that the real one lacks, and can choose the wrong order."], "caution": "The crystal's structure or ground state is in some doubt; see the notes after the results.", "values": {"filled_shells": {"Pd 4d": {"electrons_per_atom": 8.2, "centre_eV": -3.76, "lower_mark_eV": -7.2, "upper_mark_eV": -1.7}, "Au 5d": {"electrons_per_atom": 9.4, "centre_eV": -3.47, "lower_mark_eV": -6.0, "upper_mark_eV": -1.8}, "O 2p": {"electrons_per_atom": 4.9, "centre_eV": -5.39, "lower_mark_eV": -7.7, "upper_mark_eV": -1.9}}, "states_at_the_fermi_level_per_eV_per_atom": 0.33, "mean_states_per_eV_per_atom_in_ranges_from_the_fermi_level": {"−1.5 to 0 eV": 0.34, "−0.3 to 0 eV": 0.38, "0 to 0.3 eV": 0.41, "0 to 1.5 eV": 0.48}, "shares_at_the_fermi_level_percent": {"Pd 4d": 42, "O 2p": 41, "Au 5d": 8, "the rest": 9}, "states_at_the_fermi_level_per_eV_per_atom_of_its_element": {"Pd 4d": 0.56, "Au 5d": 0.11, "O 2p": 0.27}}, "structure": {"cell": {"a": 3.221, "c": 12.05}, "sites": [["Pd", "2a", 0, 0, 0], ["Au", "2c", "1/3", "2/3", 0.25], ["O", "4f", "1/3", "2/3", 0.0821]], "relaxed_in": "r²SCAN", "starting_structure": "a calculated one from the Alexandria database"}, "ground_state": {"method": "r²SCAN", "program": "our DFT code", "energy_above_hull_meV_per_atom": 69, "magnetic_order": "antiferromagnetic"}, "notes_on_the_results": {"notes": ["Within 1.5 eV of the Fermi level the density of states, per eV and atom and averaged over about 0.1 eV, is highest (0.99) at +0.50 eV. It stays above half of that from +0.23 to +0.68 eV. Within 1.5 eV of the Fermi level it is lowest (0.17) at −1.45 eV.", "The remaining notes are on the crystal's structure and ground state.", "Another structure of this formula, one from the Materials Project in space group C2/m, lies 28 meV per atom below the crystal."]}, "run_times": {"this_property": ["Our DFT code, r²SCAN single point with density of states (8 atoms, 507 k-points, 3,174-point k-mesh for the density of states, spin-polarised): 35 s on 16 vCPUs (Intel Xeon)."]}}